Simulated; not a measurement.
{"subject": "Diffusion of Os along the coincidence interface of Rh(111) with β-Si3N4(0001)", "series": ["Solutes and the host's own atoms diffusing along the coincidence interface of Rh(111) with β-Si3N4(0001), in which the moving element changes", "Diffusion of Os along interfaces of Rh (fcc), in which the liner or cap changes"], "method": "Plane-wave PAW r²SCAN, at a cutoff of 540 eV, with no spin–orbit coupling, zero-point energy, tunnelling or entropy. The periodic cell has 293 sites and one defect, 13.4 Å from its images. Its size is fixed, as are the atoms at its second interface, 10.7 Å away through the Rh and 12.0 Å on the other side. The perfect crystal's cell has 108 sites, and meshes that are about as dense. A learned potential proposed the defect's forms and the hops between them, some of several atoms at once, from 4.4 Å into the Rh, where heights are negative, to 1.0 Å beyond the interface. The guest wasn't tried on the sites of the Si3N4 or inside that, where it may lie lower. An optimiser of ours then relaxed on r²SCAN's forces the forms that might be lowest, and the forms and saddles of the lowest routes, aiming at 0.03 eV/Å, on 2 k-points and with a Gaussian smearing of 0.25 eV. Those runs had no spin. It passed by those of the host's hops that the potential, corrected by the case's DFT results, put about 0.3 eV or more under their route's top. For some lesser hop it found only a path that stays under the route's top, and no saddle. Hops in which atoms pass from site to site in a ring round the cell were left out. Each relaxed hop was traced from end to end, in steps that move no atom by more than about 1 Å, so a short one may have no points but its ends and its top. No frequencies were calculated. Each energy is a single point on 19 k-points, with a search for lower electronic states, extrapolated from a smearing of 0.15 eV. There the program solves a few k-points and interpolates to the rest, and the search's trials take a coarser mesh. The other methods are such single points on r²SCAN's deciding structures, on 19 k-points, scaled to their own volume of Rh: PBEsol (480 eV, lengths × 0.9943) and RPBE (480 eV, lengths × 1.0142). Lengths, charges and moments are r²SCAN's. A route is a chain of hops that carries Os on without end, at least partly along the named direction, and its migration barrier is its highest point over that defect's lowest form. A guest and its vacancy or extra atom travel together, within about half the cell's width, so routes on which they part are left out. Each activation energy counts from the lowest state in its own cell, so where the interface binds the mover it can have a higher one than the crystal and still carry more. An activation energy adds the cost of forming that defect from the lowest state of Os in the same cell, with the host's atoms taken from or given to the perfect crystal.", "known_errors": "In random cases without a gap, a second search, twice as hard and on another potential, changed the easiest direction's value by 0.03 eV on average (2% of the mean value), and by over 0.1 eV in 4 of 32, and the other direction's by 0.02 eV on average (1% of the mean value), and by over 0.1 eV in 3 of 32. In tests, mostly of metals' grain boundaries, a new search in a cell of about twice the area changed the easiest direction's value by 0.15 eV on average (8% of the mean value), and by over 0.1 eV in 7 of 12, and the other direction's by 0.13 eV on average (6% of the mean value), and by over 0.1 eV in 3 of 11. One ordered boundary or interface at 0 K isn't a real one, which is more disordered and has many routes.", "lab_check": "This sort missed its lab check, of activation energies along wires' interfaces. Differences between liners or caps were off by 0.39 eV, or 128% of their measured size. Real liners and caps are often amorphous, and ours are crystals.", "clean_interface": {"method": "r²SCAN", "surface_cells_of_wire_and_partner": [25, 3], "angle_between_their_shortest_lattice_vectors_deg": 30.0, "wire_strain_percent": 0, "partner_principal_strains_percent": [2.0, 2.0], "wire_thickness_A": 10.7, "partner_thickness_A": 12.0, "wire_atoms_in_a_full_layer": 25, "wire_atoms_added_at_the_interface": 0, "wires_outer_layers": [{"atoms": 25, "spacing_from_the_partners_first_layer_A": 1.95}], "pairs_across_the_interface": {"Rh-N": {"shortest_A": 2.08, "within_2.56_A": {"pairs_per_nm2": 11.5, "mean_A": 2.2}}, "Rh-Si": {"shortest_A": 2.26, "within_3.04_A": {"pairs_per_nm2": 19.2, "mean_A": 2.67}}}, "work_of_separation_J_m2": 2.5, "work_of_parting_one_layer_within_the_wire_J_m2": 3.88, "found_by": "learned potentials' searches over translations and the number of the wire's atoms, with the lowest forms relaxed in r²SCAN. The orientation and termination were chosen, and the interface was kept sharp."}, "doubts": ["Some of these results are doubtful; see the notes after them."], "in_the_perfect_crystal": [{"defect": "Os on a site", "searched": {"PET-MAD": {"starts": 5, "forms": 1}, "r²SCAN": {"forms": 1}}, "forms": [{"form": "A", "Os": {"neighbours_A": {"Rh": [2.67, 2.67, 2.67, 2.67, 2.67, 2.67, 2.67, 2.67, 2.67, 2.67, 2.67, 2.67]}, "next_atom_beyond_those_A": 3.81, "Voronoi_volume_A3": 13.4, "from_the_nearest_Rh_site_A": 0.0, "Bader_charge_e": 0.19}, "over_the_lowest_form_eV": {"r²SCAN": 0.0}}], "lowest_form_over_the_lowest_state_of_Os_here_eV": {"r²SCAN": 0.0, "PBEsol": 0.0, "RPBE": 0.0}}, {"defect": "Os in place of Rh, with one Rh vacancy", "searched": {"PET-MAD": {"starts": 20, "forms": 6, "paths": 12}, "r²SCAN": {"forms": 6, "paths": 1}}, "forms": [{"form": "A", "Os": {"neighbours_A": {"Rh": [2.66, 2.66, 2.66, 2.66, 2.67, 2.67, 2.68, 2.68, 2.68, 2.68, 2.69, 2.69]}, "next_atom_beyond_those_A": 3.8, "Voronoi_volume_A3": 13.5, "from_the_nearest_Rh_site_A": 0.02, "Bader_charge_e": 0.2}, "emptiest_Rh_site_before_it_was_emptied": {"neighbours_A": {"Rh": [2.69, 2.69, 2.69, 2.69, 2.69, 2.69, 2.69, 2.69, 2.69, 2.69, 2.69, 2.69]}, "next_atom_beyond_those_A": 3.8, "Voronoi_volume_A3": 13.7}, "nearest_atom_to_that_site_now_A": 2.64, "Os_to_that_A": 5.35, "over_the_lowest_form_eV": {"r²SCAN": 0.0}}, {"form": "B", "Os": {"neighbours_A": {"Rh": [2.67, 2.67, 2.67, 2.67, 2.67, 2.67, 2.67, 2.67, 2.67, 2.67, 2.67, 2.67]}, "next_atom_beyond_those_A": 3.81, "Voronoi_volume_A3": 13.5, "from_the_nearest_Rh_site_A": 0.0, "Bader_charge_e": 0.19}, "emptiest_Rh_site_before_it_was_emptied": {"neighbours_A": {"Rh": [2.69, 2.69, 2.69, 2.69, 2.69, 2.69, 2.69, 2.69, 2.69, 2.69, 2.69, 2.69]}, "next_atom_beyond_those_A": 3.8, "Voronoi_volume_A3": 13.7}, "nearest_atom_to_that_site_now_A": 2.64, "Os_to_that_A": 7.11, "over_the_lowest_form_eV": {"r²SCAN": 0.01}}, {"form": "C", "Os": {"neighbours_A": {"Rh": [2.67, 2.67, 2.67, 2.67, 2.67, 2.67, 2.67, 2.67, 2.67, 2.67, 2.68, 2.68]}, "next_atom_beyond_those_A": 3.81, "Voronoi_volume_A3": 13.5, "from_the_nearest_Rh_site_A": 0.0, "Bader_charge_e": 0.18}, "emptiest_Rh_site_before_it_was_emptied": {"neighbours_A": {"Rh": [2.69, 2.69, 2.69, 2.69, 2.69, 2.69, 2.69, 2.69, 2.69, 2.69, 2.69, 2.69]}, "next_atom_beyond_those_A": 3.8, "Voronoi_volume_A3": 13.7}, "nearest_atom_to_that_site_now_A": 2.64, "Os_to_that_A": 6.01, "over_the_lowest_form_eV": {"r²SCAN": 0.04}}, {"form": "D", "Os": {"neighbours_A": {"Rh": [2.63, 2.63, 2.63, 2.63, 2.64, 2.66, 2.66, 2.67, 2.67, 2.67, 2.68]}, "next_atom_beyond_those_A": 3.78, "Voronoi_volume_A3": 14.1, "from_the_nearest_Rh_site_A": 0.0, "Bader_charge_e": 0.19}, "emptiest_Rh_site_before_it_was_emptied": {"neighbours_A": {"Rh": [2.69, 2.69, 2.69, 2.69, 2.69, 2.69, 2.69, 2.69, 2.69, 2.69, 2.69, 2.69]}, "next_atom_beyond_those_A": 3.8, "Voronoi_volume_A3": 13.7}, "nearest_atom_to_that_site_now_A": 2.61, "Os_to_that_A": 2.68, "over_the_lowest_form_eV": {"r²SCAN": 0.08}}], "lowest_form_over_the_lowest_state_of_Os_here_eV": {"r²SCAN": 1.78, "PBEsol": 2.02, "RPBE": 1.67}, "main_hops": [{"hop": 1, "between_forms": ["D", "D"], "atoms_that_move_A": [["Os", 2.68]], "Os_at_the_top": {"neighbours_A": {"Rh": [2.43, 2.43, 2.44, 2.44, 2.86, 2.86, 2.9, 2.9]}, "next_atom_beyond_those_A": 3.54, "Voronoi_volume_A3": 16.9, "Bader_charge_e": 0.29, "moment_muB": 1.07}, "top_over_its_two_ends_eV": {"r²SCAN": [2.53, 2.53]}, "top_over_the_lowest_form_eV": {"r²SCAN": 2.61}}], "lowest_route_in_any_direction": {"hops_in_a_repeat": 4, "repeat_A": 2.69, "highest_hop": 1, "migration_barrier_eV": {"r²SCAN": 2.61, "PBEsol": 2.79, "RPBE": 2.47}}}, {"defect": "Os as an interstitial, or on a site beside an interstitial Rh atom", "not_calculated": "The learned potential put this defect's forms, and any routes that it found, over 1 eV above another's."}], "at_the_interface": [{"defect": "Os on a site", "searched": {"PET-MAD": {"starts": 34, "forms": 18}, "r²SCAN": {"forms": 5}}, "forms": [{"form": "A", "Os": {"height_A": -3.18, "neighbours_A": {"Rh": [2.62, 2.62, 2.65, 2.65, 2.66, 2.67, 2.67, 2.68, 2.68, 2.69, 2.7, 2.71]}, "next_atom_beyond_those_A": 3.77, "Voronoi_volume_A3": 13.4, "from_the_nearest_Rh_site_A": 0.02, "Bader_charge_e": 0.2}, "over_the_lowest_form_eV": {"r²SCAN": 0.0}}, {"form": "B", "Os": {"height_A": -3.14, "neighbours_A": {"Rh": [2.59, 2.61, 2.63, 2.64, 2.64, 2.66, 2.66, 2.69, 2.69, 2.71, 2.72, 2.75]}, "next_atom_beyond_those_A": 3.77, "Voronoi_volume_A3": 13.4, "from_the_nearest_Rh_site_A": 0.03, "Bader_charge_e": 0.21}, "over_the_lowest_form_eV": {"r²SCAN": 0.01}}, {"form": "C", "Os": {"height_A": -3.22, "neighbours_A": {"Rh": [2.65, 2.65, 2.65, 2.66, 2.66, 2.66, 2.67, 2.67, 2.67, 2.69, 2.69, 2.69]}, "next_atom_beyond_those_A": 3.76, "Voronoi_volume_A3": 13.4, "from_the_nearest_Rh_site_A": 0.01, "Bader_charge_e": 0.22}, "over_the_lowest_form_eV": {"r²SCAN": 0.05}}], "lowest_form_over_the_lowest_state_of_Os_here_eV": {"r²SCAN": 0.0, "PBEsol": 0.0, "RPBE": 0.0}}, {"defect": "Os in place of Rh, with one Rh vacancy", "searched": {"PET-MAD": {"starts": 292, "forms": 277, "paths": 345}, "r²SCAN": {"forms": 25, "paths": 12, "further_tops_looked_at": 10}}, "forms": [{"form": "A", "Os": {"height_A": -3.1, "neighbours_A": {"Rh": [2.56, 2.64, 2.65, 2.67, 2.67, 2.67, 2.67, 2.69, 2.69, 2.7, 2.73, 2.74]}, "next_atom_beyond_those_A": 3.7, "Voronoi_volume_A3": 13.5, "from_the_nearest_Rh_site_A": 0.14, "Bader_charge_e": 0.21}, "emptiest_Rh_site_before_it_was_emptied": {"height_A": -1.06, "neighbours_A": {"N": [2.18], "Si": [2.34]}, "next_atom_beyond_those_A": 2.64, "Voronoi_volume_A3": 13.1}, "nearest_atom_to_that_site_now_A": 2.08, "Os_to_that_A": 4.37, "over_the_lowest_form_eV": {"r²SCAN": 0.0}}, {"form": "B", "Os": {"height_A": -3.13, "neighbours_A": {"Rh": [2.58, 2.62, 2.62, 2.62, 2.64, 2.66, 2.68, 2.68, 2.71, 2.71, 2.74, 2.77]}, "next_atom_beyond_those_A": 3.79, "Voronoi_volume_A3": 13.4, "from_the_nearest_Rh_site_A": 0.06, "Bader_charge_e": 0.18}, "emptiest_Rh_site_before_it_was_emptied": {"height_A": -1.06, "neighbours_A": {"N": [2.18], "Si": [2.34]}, "next_atom_beyond_those_A": 2.64, "Voronoi_volume_A3": 13.1}, "nearest_atom_to_that_site_now_A": 2.07, "Os_to_that_A": 3.79, "over_the_lowest_form_eV": {"r²SCAN": 0.06}}, {"form": "C", "Os": {"height_A": -3.17, "neighbours_A": {"Rh": [2.57, 2.64, 2.64, 2.65, 2.65, 2.66, 2.66, 2.68, 2.68, 2.69, 2.7]}, "next_atom_beyond_those_A": 3.73, "Voronoi_volume_A3": 14.2, "from_the_nearest_Rh_site_A": 0.09, "Bader_charge_e": 0.2}, "emptiest_Rh_site_before_it_was_emptied": {"height_A": -1.06, "neighbours_A": {"N": [2.18], "Si": [2.34]}, "next_atom_beyond_those_A": 2.64, "Voronoi_volume_A3": 13.1}, "nearest_atom_to_that_site_now_A": 2.08, "Os_to_that_A": 2.6, "over_the_lowest_form_eV": {"r²SCAN": 0.09}}, {"form": "D", "Os": {"height_A": -1.07, "neighbours_A": {"N": [2.06]}, "next_atom_beyond_those_A": 2.51, "Voronoi_volume_A3": 12.6, "from_the_nearest_Rh_site_A": 0.14, "Bader_charge_e": 0.38}, "emptiest_Rh_site_before_it_was_emptied": {"height_A": -1.06, "neighbours_A": {"N": [2.18], "Si": [2.34]}, "next_atom_beyond_those_A": 2.64, "Voronoi_volume_A3": 13.1}, "nearest_atom_to_that_site_now_A": 2.07, "Os_to_that_A": 2.73, "over_the_lowest_form_eV": {"r²SCAN": 0.28}}, {"form": "E", "Os": {"height_A": -1.21, "neighbours_A": {"N": [2.2], "Rh": [2.51, 2.51, 2.58, 2.59, 2.63, 2.63, 2.73, 2.78], "Si": [2.52]}, "next_atom_beyond_those_A": 2.95, "Voronoi_volume_A3": 13.1, "from_the_nearest_Rh_site_A": 0.17, "Bader_charge_e": 0.25}, "emptiest_Rh_site_before_it_was_emptied": {"height_A": -1.0, "neighbours_A": {"N": [2.08], "Si": [2.4], "Rh": [2.61, 2.62, 2.64, 2.64, 2.66, 2.71, 2.72, 2.73, 2.85]}, "next_atom_beyond_those_A": 3.29, "Voronoi_volume_A3": 12.8}, "nearest_atom_to_that_site_now_A": 1.89, "Os_to_that_A": 2.75, "over_the_lowest_form_eV": {"r²SCAN": 1.03}}, {"form": "F", "Os": {"height_A": -1.01, "neighbours_A": {"N": [2.34, 2.86], "Rh": [2.54, 2.56, 2.61, 2.65, 2.66, 2.67, 2.73, 2.76, 2.95], "Si": [2.56, 2.84]}, "next_atom_beyond_those_A": 3.7, "Voronoi_volume_A3": 13.1, "from_the_nearest_Rh_site_A": 0.19, "Bader_charge_e": 0.13}, "emptiest_Rh_site_before_it_was_emptied": {"height_A": -3.2, "neighbours_A": {"Rh": [2.64, 2.66, 2.66, 2.66, 2.66, 2.69, 2.69, 2.69, 2.69, 2.7, 2.77, 2.81]}, "next_atom_beyond_those_A": 3.75, "Voronoi_volume_A3": 13.8}, "nearest_atom_to_that_site_now_A": 2.54, "Os_to_that_A": 3.72, "over_the_lowest_form_eV": {"r²SCAN": 1.39}}, {"form": "G", "Os": {"height_A": -1.02, "neighbours_A": {"N": [2.35, 2.84], "Rh": [2.54, 2.56, 2.6, 2.65, 2.65, 2.67, 2.71, 2.74, 2.94], "Si": [2.57, 2.82]}, "next_atom_beyond_those_A": 3.72, "Voronoi_volume_A3": 13.1, "from_the_nearest_Rh_site_A": 0.22, "Bader_charge_e": 0.15}, "emptiest_Rh_site_before_it_was_emptied": {"height_A": -3.22, "neighbours_A": {"Rh": [2.58, 2.65, 2.65, 2.66, 2.67, 2.68, 2.68, 2.69, 2.72, 2.75, 2.79, 2.81]}, "next_atom_beyond_those_A": 3.75, "Voronoi_volume_A3": 13.8}, "nearest_atom_to_that_site_now_A": 2.4, "Os_to_that_A": 4.68, "over_the_lowest_form_eV": {"r²SCAN": 1.5}}], "lowest_form_over_the_lowest_state_of_Os_here_eV": {"r²SCAN": 0.73, "PBEsol": 0.76, "RPBE": 0.71}, "main_hops": [{"hop": 1, "between_forms": ["D", "E"], "atoms_that_move_A": [["Os", 2.77]], "Os_at_the_top": {"height_A": -1.24, "neighbours_A": {"N": [2.2], "Rh": [2.42, 2.46, 2.51, 2.59, 2.62], "Si": [2.5, 2.8]}, "next_atom_beyond_those_A": 3.04, "Voronoi_volume_A3": 14.6, "Bader_charge_e": 0.22, "moment_muB": 0.41}, "top_over_its_two_ends_eV": {"r²SCAN": [2.22, 1.47]}, "top_over_the_lowest_form_eV": {"r²SCAN": 2.5}}, {"hop": 2, "between_forms": ["G", "one that isn't listed"], "atoms_that_move_A": [["Rh", 2.54]], "Rh_at_the_top": {"height_A": -3.0, "neighbours_A": {"Rh": [2.42, 2.51, 2.59, 2.61, 2.64]}, "next_atom_beyond_those_A": 2.93, "Voronoi_volume_A3": 17.4, "Bader_charge_e": 0.06}, "top_over_the_lowest_form_eV": {"r²SCAN": 2.69}}, {"hop": 3, "between_forms": ["F", "G"], "atoms_that_move_A": [["Rh", 2.58]], "Rh_at_the_top": {"height_A": -3.16, "neighbours_A": {"Rh": [2.4, 2.48, 2.49, 2.67, 2.71, 2.85, 2.87, 2.94]}, "next_atom_beyond_those_A": 3.37, "Voronoi_volume_A3": 17.1, "Bader_charge_e": 0.07}, "top_over_its_two_ends_eV": {"r²SCAN": [1.32, 1.2]}, "top_over_the_lowest_form_eV": {"r²SCAN": 2.7}}], "lowest_route_along_[-101]": {"hops_in_a_repeat": 32, "repeat_A": {"[-101]": 6.72, "[1-21]": 11.64}, "highest_hop": 3, "migration_barrier_eV": {"r²SCAN": 2.7, "PBEsol": 2.96, "RPBE": 2.52}}, "lowest_route_along_[1-21]": {"hops_in_a_repeat": 32, "repeat_A": {"[-101]": 6.72, "[1-21]": 11.64}, "highest_hop": 3, "migration_barrier_eV": {"r²SCAN": 2.7, "PBEsol": 2.96, "RPBE": 2.52}}}, {"defect": "Os as an interstitial, or on a site beside an interstitial Rh atom", "searched": {"PET-MAD": {"starts": 269, "forms": 119, "paths": 867}, "r²SCAN": {"forms": 20, "paths": 8, "further_tops_looked_at": 27}}, "forms": [{"form": "A", "Os": {"height_A": -1.17, "neighbours_A": {"Rh": [2.53, 2.54, 2.54, 2.55, 2.55, 2.56, 2.68, 2.75, 2.76]}, "next_atom_beyond_those_A": 3.18, "Voronoi_volume_A3": 14.7, "from_the_nearest_Rh_site_A": 0.12, "Bader_charge_e": 0.25}, "Rh_atom_farthest_off_a_site": {"height_A": 0.98, "neighbours_A": {"N": [2.01, 2.18, 2.19]}, "next_atom_beyond_those_A": 2.44, "Voronoi_volume_A3": 14.0, "from_the_nearest_Rh_site_A": 2.41}, "Os_to_that_A": 4.92, "host_atoms_well_off_their_sites": 2, "over_the_lowest_form_eV": {"r²SCAN": 0.0}}, {"form": "B", "Os": {"height_A": -1.04, "neighbours_A": {"N": [2.19], "Rh": [2.61, 2.63, 2.64, 2.65, 2.65, 2.66, 2.67, 2.72, 2.77]}, "next_atom_beyond_those_A": 3.14, "Voronoi_volume_A3": 13.7, "from_the_nearest_Rh_site_A": 0.14, "Bader_charge_e": 0.37}, "Rh_atom_farthest_off_a_site": {"height_A": 0.96, "neighbours_A": {"N": [2.11, 2.24, 2.4], "Si": [2.32, 2.65, 2.73], "Rh": [2.46, 2.64, 2.71]}, "next_atom_beyond_those_A": 3.02, "Voronoi_volume_A3": 14.1, "from_the_nearest_Rh_site_A": 2.17}, "Os_to_that_A": 3.39, "host_atoms_well_off_their_sites": 1, "over_the_lowest_form_eV": {"r²SCAN": 0.49}}, {"form": "C", "Os": {"height_A": -1.34, "neighbours_A": {"Rh": [2.37, 2.48, 2.49, 2.51, 2.59, 2.63, 2.66, 2.68, 2.74, 2.98], "N": [2.81]}, "next_atom_beyond_those_A": 3.42, "Voronoi_volume_A3": 13.3, "from_the_nearest_Rh_site_A": 0.45, "Bader_charge_e": 0.29}, "Rh_atom_farthest_off_a_site": {"height_A": 0.6, "neighbours_A": {"N": [2.06, 2.14, 2.16], "Si": [2.34, 2.56], "Os": [2.37], "Rh": [2.47]}, "next_atom_beyond_those_A": 2.63, "Voronoi_volume_A3": 11.5, "from_the_nearest_Rh_site_A": 1.97}, "Os_to_that_A": 2.37, "host_atoms_well_off_their_sites": 1, "over_the_lowest_form_eV": {"r²SCAN": 1.91}}, {"form": "D", "Os": {"height_A": 0.54, "neighbours_A": {"N": [2.01, 2.11, 2.14], "Rh": [2.35, 2.41], "Si": [2.45]}, "next_atom_beyond_those_A": 2.65, "Voronoi_volume_A3": 11.2, "from_the_nearest_Rh_site_A": 1.92, "Bader_charge_e": 0.75}, "over_the_lowest_form_eV": {"r²SCAN": 2.49}}], "lowest_form_over_the_lowest_state_of_Os_here_eV": {"r²SCAN": 1.23, "PBEsol": 1.23, "RPBE": 1.2}, "main_hops": [{"hop": 1, "between_forms": ["D", "D"], "atoms_that_move_A": [["Os", 1.66]], "Os_at_the_top": {"height_A": 0.21, "neighbours_A": {"N": [2.03, 2.19], "Rh": [2.21, 2.34, 2.35]}, "next_atom_beyond_those_A": 2.72, "Voronoi_volume_A3": 12.6, "Bader_charge_e": 0.69, "moment_muB": 0.24}, "top_over_its_two_ends_eV": {"r²SCAN": [0.92, 0.92]}, "top_over_the_lowest_form_eV": {"r²SCAN": 3.41}}, {"hop": 2, "between_forms": ["B", "C"], "atoms_that_move_A": [["Rh", 2.89]], "Rh_at_the_top": {"height_A": 0.55, "neighbours_A": {"N": [1.96, 2.28], "Si": [2.23, 2.33], "Os": [2.34], "Rh": [2.5, 2.51]}, "next_atom_beyond_those_A": 2.86, "Voronoi_volume_A3": 13.6, "Bader_charge_e": -0.14}, "top_over_its_two_ends_eV": {"r²SCAN": [2.97, 1.55]}, "top_over_the_lowest_form_eV": {"r²SCAN": 3.46}}], "lowest_route_along_[-101]": {"hops_in_a_repeat": 17, "repeat_A": {"[-101]": 13.44, "[1-21]": 0.0}, "highest_hop": 2, "migration_barrier_eV": {"r²SCAN": 3.46, "PBEsol": 3.73, "RPBE": 3.0}}, "lowest_route_along_[1-21]": {"hops_in_a_repeat": 17, "repeat_A": {"[-101]": 6.72, "[1-21]": 11.64}, "highest_hop": 2, "migration_barrier_eV": {"r²SCAN": 3.46, "PBEsol": 3.73, "RPBE": 3.0}}}], "result": {"in the perfect crystal": {"carried_in_r²SCAN_by": "Os in place of Rh, with one Rh vacancy", "activation_energy_eV": {"r²SCAN": 4.39, "PBEsol": 4.81, "RPBE": 4.14}}, "along [-101]": {"carried_in_r²SCAN_by": "Os in place of Rh, with one Rh vacancy", "activation_energy_eV": {"r²SCAN": 3.43, "PBEsol": 3.72, "RPBE": 3.23}}, "along [1-21]": {"carried_in_r²SCAN_by": "Os in place of Rh, with one Rh vacancy", "activation_energy_eV": {"r²SCAN": 3.43, "PBEsol": 3.72, "RPBE": 3.23}}, "segregation_energy_eV_negative_if_bound": {"r²SCAN": -0.1, "PBEsol": -0.13, "RPBE": -0.09}, "easiest_top_over_the_lowest_state_in_the_perfect_crystal_eV": {"r²SCAN": 3.33, "PBEsol": 3.59, "RPBE": 3.14}, "easiest_direction_less_the_perfect_crystal_eV": {"r²SCAN": -0.96, "PBEsol": -1.09, "RPBE": -0.91}, "agreement": "The methods agree on the sign. In r²SCAN, PBEsol and RPBE the activation energy is lower along the interface. They span 0.18 eV, or 17% of the largest.", "with_the_segregation_energy_counted": {"about": "That difference plus the segregation energy is the change in the activation energy of the flux of Os, while it's dilute and in equilibrium with the perfect crystal. A strongly bound one soon fills its sites, and then gains less.", "easiest_direction_less_the_perfect_crystal_eV": {"r²SCAN": -1.06, "PBEsol": -1.22, "RPBE": -1.01}, "agreement": "The methods agree on the sign. In r²SCAN, PBEsol and RPBE that flux has a lower activation energy along the interface. They span 0.21 eV, or 17% of the largest."}, "log10_rates": {"about": "The common logarithm of (kT/h) exp(−E/kT), per second, with that activation energy as E. The prefactor is assumed, and entropies and correlation are left out, so it may be off by a few powers of ten.", "at_100_C": {"easiest direction": {"r²SCAN": -33.4, "PBEsol": -37.4, "RPBE": -30.7, "spread": 6.7}, "perfect crystal": {"r²SCAN": -46.4, "PBEsol": -52.1, "RPBE": -43.0, "spread": 9.1}}, "at_400_C": {"easiest direction": {"r²SCAN": -12.5, "PBEsol": -14.7, "RPBE": -11.0, "spread": 3.7}, "perfect crystal": {"r²SCAN": -19.7, "PBEsol": -22.9, "RPBE": -17.8, "spread": 5.1}}}}, "structures": {"of": "Os in place of Rh, with one Rh vacancy, at the interface, relaxed in r²SCAN", "cell_A": [[13.4368, 0.0, 0.0], [-6.7184, 11.6366, 0.0], [0.0, 0.0, 22.7301]], "interface_at_z_A": 11.37, "symbols": "Si Si Si N N N N Si Si Si N N N N Si Si Si N N N N Si Si Si N N N N Si Si Si N N N N Si Si Si N N N N Rh Rh Rh Rh Rh Rh Rh Rh Rh Rh Rh Rh Rh Rh Rh Rh Rh Rh Rh Rh Rh Rh Rh Rh Rh Si Si Si N N N N Si Si Si N N N N Si Si Si N N N N Si Si Si N N N N Si Si Si N N N N Si Si Si N N N N Si Si Si N N N N Si Si Si N N N N Si Si Si N N N N Si Si Si N N N N Si Si Si N N N N Si Si Si N N N N Si Si Si N N N N Si Si Si N N N N Si Si Si N N N N Si Si Si N N N N Si Si Si N N N N Si Si Si N N N N Rh Rh Rh Rh Rh Rh Rh Rh Rh Rh Rh Rh Rh Rh Rh Rh Rh Rh Rh Rh Rh Rh Rh Rh Rh Rh Rh Rh Rh Rh Rh Rh Rh Rh Rh Rh Rh Rh Rh Rh Rh Rh Rh Rh Rh Rh Rh Rh Rh Rh Rh Rh Rh Rh Rh Rh Rh Rh Rh Rh Rh Rh Rh Rh Rh Rh Rh Rh Rh Rh Rh Rh Rh Rh Rh Rh Rh Rh Rh Rh Rh Rh Rh Rh Rh Rh Rh Rh Rh Rh Rh Rh Rh Rh Rh Rh Rh Rh Os", "lowest_form_A": [[5.54, 6.32, 21.01], [5.15, 9.35, 21.0], [2.75, 7.55, 20.96], [4.5, 7.74, 21.07], [11.21, 1.06, 20.9], [6.91, 1.42, 20.9], [2.03, 9.16, 20.9], [-1.2, 10.26, 21.0], [5.16, 1.6, 20.96], [-4.02, 11.43, 21.01], [-2.27, 11.63, 21.07], [4.49, 4.95, 20.89], [0.19, 5.29, 20.89], [2.04, 1.4, 20.89], [-1.2, 2.49, 20.96], [-1.53, 5.52, 21.01], [9.48, 3.67, 21.0], [-2.23, 3.91, 21.07], [-2.25, 8.87, 20.9], [6.88, 9.14, 20.9], [8.8, 5.27, 20.9], [7.87, 1.4, 22.33], [1.57, 10.0, 22.33], [10.71, 0.25, 22.33], [8.96, 0.0, 22.29], [2.17, 6.68, 22.28], [6.59, 6.1, 22.42], [4.6, 10.22, 22.42], [1.18, 5.32, 22.3], [1.52, 2.25, 22.3], [4.01, 4.08, 22.3], [2.24, 3.88, 22.2], [-4.73, 10.64, 22.42], [-0.17, 10.3, 22.42], [4.7, 2.54, 22.28], [7.78, 9.15, 22.37], [8.34, 6.04, 22.37], [-2.68, 8.09, 22.37], [-4.48, 7.76, 22.28], [9.01, 2.75, 22.42], [-0.16, 2.42, 22.28], [-1.86, 6.54, 22.42], [-5.71, 11.63, 1.37], [-0.47, 2.35, 1.54], [-1.8, 4.59, 1.66], [-3.11, 6.84, 1.65], [-4.36, 9.4, 1.65], [3.65, 0.03, 1.66], [2.27, 2.32, 1.72], [0.87, 4.64, 1.72], [-0.51, 6.89, 1.37], [-1.77, 9.26, 1.48], [-0.43, 11.61, 1.4], [4.92, 2.31, 1.54], [3.58, 4.69, 1.72], [2.26, 6.99, 1.54], [0.9, 9.22, 1.62], [8.96, 0.0, 1.68], [7.53, 2.38, 1.62], [6.22, 4.76, 1.37], [4.87, 7.02, 1.66], [3.6, 9.34, 1.4], [11.73, 0.05, 1.62], [10.27, 2.33, 1.4], [8.9, 4.66, 1.48], [7.47, 7.04, 1.65], [6.3, 9.36, 1.48], [5.61, 6.38, 12.33], [5.21, 9.53, 12.32], [2.83, 7.55, 12.35], [4.6, 7.85, 12.38], [11.25, 1.24, 12.4], [6.78, 1.49, 12.37], [2.18, 9.14, 12.35], [-1.09, 10.4, 12.13], [5.11, 1.8, 12.33], [-4.03, 11.47, 12.3], [-2.28, 11.78, 12.2], [4.49, 5.04, 12.3], [0.14, 5.27, 12.27], [1.9, 1.36, 12.34], [-1.22, 2.63, 12.4], [-1.58, 5.58, 12.3], [9.28, 3.78, 12.34], [11.06, 3.98, 12.39], [-2.11, 8.92, 12.16], [6.94, 9.35, 12.25], [8.7, 5.39, 12.33], [7.87, 1.45, 13.67], [1.54, 10.08, 13.64], [10.69, 0.29, 13.69], [8.95, 0.06, 13.6], [2.24, 6.71, 13.75], [6.53, 6.41, 13.79], [4.72, 10.34, 13.76], [1.18, 5.31, 13.67], [1.5, 2.32, 13.7], [3.94, 4.16, 13.71], [2.22, 3.92, 13.6], [-4.44, 10.63, 13.76], [-0.21, 10.29, 13.67], [4.63, 2.57, 13.79], [7.95, 9.27, 13.68], [8.27, 6.27, 13.72], [-2.69, 8.06, 13.62], [-4.45, 7.86, 13.61], [8.87, 2.9, 13.75], [-0.21, 2.59, 13.8], [-2.01, 6.45, 13.74], [5.51, 6.4, 15.2], [5.19, 9.43, 15.17], [2.71, 7.62, 15.17], [4.46, 7.82, 15.15], [11.18, 1.1, 15.18], [6.93, 1.48, 15.16], [1.98, 9.22, 15.13], [-1.19, 10.28, 15.12], [5.18, 1.67, 15.18], [-3.98, 11.51, 15.18], [4.48, 0.06, 15.13], [4.47, 4.98, 15.17], [0.21, 5.37, 15.14], [1.99, 1.46, 15.16], [-1.23, 2.52, 15.2], [-1.54, 5.56, 15.17], [9.42, 3.75, 15.18], [11.17, 3.95, 15.15], [-2.21, 8.85, 15.12], [6.95, 9.25, 15.14], [8.73, 5.37, 15.17], [7.91, 1.46, 16.59], [1.52, 10.07, 16.58], [10.7, 0.23, 16.6], [8.95, 0.04, 16.58], [2.22, 6.77, 16.6], [6.49, 6.37, 16.64], [4.71, 10.26, 16.62], [1.19, 5.34, 16.58], [1.52, 2.31, 16.6], [3.98, 4.11, 16.6], [2.23, 3.92, 16.58], [-4.49, 10.65, 16.62], [-0.23, 10.25, 16.6], [4.71, 2.51, 16.62], [7.92, 9.22, 16.59], [8.25, 6.2, 16.61], [-2.73, 8.01, 16.57], [-4.48, 7.81, 16.58], [8.93, 2.9, 16.62], [-0.23, 2.49, 16.63], [-2.0, 6.4, 16.62], [5.52, 6.37, 18.09], [5.18, 9.39, 18.07], [2.72, 7.6, 18.05], [4.48, 7.78, 18.08], [11.2, 1.06, 18.05], [6.94, 1.47, 18.04], [1.99, 9.2, 18.03], [-1.2, 10.25, 18.06], [5.18, 1.64, 18.06], [-3.99, 11.47, 18.08], [4.47, 0.03, 18.08], [4.49, 4.94, 18.05], [0.21, 5.35, 18.03], [1.99, 1.44, 18.04], [-1.21, 2.49, 18.07], [-1.54, 5.53, 18.07], [9.44, 3.72, 18.07], [-2.25, 3.92, 18.08], [-2.23, 8.82, 18.03], [6.94, 9.23, 18.04], [8.72, 5.32, 18.05], [7.92, 1.44, 19.48], [1.52, 10.04, 19.48], [10.7, 0.19, 19.48], [8.95, 0.01, 19.51], [2.23, 6.74, 19.48], [6.51, 6.33, 19.54], [4.7, 10.22, 19.52], [1.2, 5.32, 19.47], [1.52, 2.28, 19.48], [3.99, 4.08, 19.48], [2.24, 3.89, 19.49], [-4.5, 10.62, 19.52], [-0.23, 10.23, 19.52], [4.71, 2.47, 19.5], [7.91, 9.19, 19.48], [8.26, 6.16, 19.5], [-2.73, 7.98, 19.48], [-4.48, 7.78, 19.51], [8.96, 2.86, 19.52], [-0.23, 2.47, 19.5], [-2.01, 6.38, 19.53], [-4.47, 10.85, 3.79], [0.9, 1.51, 3.78], [-0.47, 3.82, 3.82], [-1.78, 6.17, 3.81], [-3.1, 8.49, 3.74], [-1.77, 10.84, 3.81], [3.62, 1.53, 3.83], [2.25, 3.85, 3.89], [0.89, 6.2, 3.78], [-0.45, 8.49, 3.8], [0.88, 10.83, 3.8], [6.28, 1.51, 3.69], [4.96, 3.86, 3.75], [3.56, 6.22, 3.83], [2.25, 8.54, 3.69], [3.59, 10.83, 3.81], [8.95, 1.53, 3.82], [7.61, 3.86, 3.81], [6.26, 6.18, 3.8], [4.91, 8.53, 3.8], [6.28, 10.84, 3.82], [11.62, 1.53, 3.7], [10.3, 3.83, 3.8], [8.93, 6.16, 3.75], [7.61, 8.55, 3.75], [-3.13, 10.03, 5.97], [2.24, 0.75, 5.99], [0.9, 3.06, 6.04], [-0.42, 5.39, 5.97], [-1.78, 7.71, 5.98], [-0.46, 10.04, 5.99], [4.96, 0.72, 5.99], [3.58, 3.03, 6.05], [2.26, 5.41, 6.01], [0.9, 7.73, 5.99], [2.22, 10.04, 5.96], [7.62, 0.74, 5.98], [6.28, 3.04, 5.98], [4.92, 5.36, 5.96], [3.57, 7.74, 6.0], [4.93, 10.04, 6.01], [10.32, 0.73, 5.96], [8.98, 3.07, 5.99], [7.61, 5.39, 5.97], [6.28, 7.73, 5.97], [-5.82, 10.06, 5.98], [12.98, 0.74, 5.99], [11.66, 3.03, 5.99], [10.3, 5.38, 5.96], [-4.48, 7.72, 5.89], [-1.82, 9.27, 8.2], [3.6, -0.05, 8.13], [0.94, 4.59, 8.18], [-0.42, 6.95, 8.16], [0.83, 9.27, 8.19], [6.26, -0.05, 8.22], [4.96, 2.27, 8.22], [3.59, 4.58, 8.18], [2.24, 6.91, 8.28], [3.54, 9.23, 8.17], [8.96, -0.07, 8.16], [7.68, 2.3, 8.17], [6.28, 4.57, 8.13], [4.93, 6.89, 8.1], [6.27, 9.22, 8.18], [4.95, 11.52, 8.24], [10.35, 2.24, 8.16], [9.0, 4.61, 8.18], [7.64, 6.95, 8.15], [-4.48, 9.22, 8.13], [0.89, -0.02, 8.14], [-0.39, 2.27, 8.28], [-1.74, 4.61, 8.1], [-3.18, 6.95, 8.13], [-0.61, 8.5, 10.5], [3.65, 1.4, 10.36], [2.29, 3.75, 10.34], [0.83, 6.13, 10.48], [2.07, 8.52, 10.36], [0.71, 10.78, 10.4], [6.46, 1.54, 10.33], [4.99, 3.8, 10.64], [3.5, 6.02, 10.54], [4.8, 8.33, 10.29], [3.59, 10.72, 10.4], [9.03, 1.46, 10.31], [7.71, 3.81, 10.4], [6.32, 6.11, 10.19], [7.58, 8.43, 10.48], [6.3, 10.72, 10.5], [11.65, 1.35, 10.38], [10.47, 3.78, 10.31], [8.96, 6.14, 10.45], [-3.19, 8.5, 10.42], [-4.51, 10.73, 10.2], [1.0, 1.43, 10.48], [-0.29, 3.76, 10.54], [-1.83, 6.19, 10.16], [2.28, 2.25, 8.27]], "top_of_the_easiest_route_A": [[5.54, 6.32, 21.01], [5.15, 9.35, 21.0], [2.75, 7.55, 20.96], [4.5, 7.74, 21.07], [11.21, 1.06, 20.9], [6.91, 1.42, 20.9], [2.03, 9.16, 20.9], [-1.2, 10.26, 21.0], [5.16, 1.6, 20.96], [-4.02, 11.43, 21.01], [-2.27, 11.63, 21.07], [4.49, 4.95, 20.89], [0.19, 5.29, 20.89], [2.04, 1.4, 20.89], [-1.2, 2.49, 20.96], [-1.53, 5.52, 21.01], [9.48, 3.67, 21.0], [-2.23, 3.91, 21.07], [-2.25, 8.87, 20.9], [6.88, 9.14, 20.9], [8.8, 5.27, 20.9], [7.87, 1.4, 22.33], [1.57, 10.0, 22.33], [10.71, 0.25, 22.33], [8.96, 0.0, 22.29], [2.17, 6.68, 22.28], [6.59, 6.1, 22.42], [4.6, 10.22, 22.42], [1.18, 5.32, 22.3], [1.52, 2.25, 22.3], [4.01, 4.08, 22.3], [2.24, 3.88, 22.2], [-4.73, 10.64, 22.42], [-0.17, 10.3, 22.42], [4.7, 2.54, 22.28], [7.78, 9.15, 22.37], [8.34, 6.04, 22.37], [-2.68, 8.09, 22.37], [-4.48, 7.76, 22.28], [9.01, 2.75, 22.42], [-0.16, 2.42, 22.28], [-1.86, 6.54, 22.42], [-5.71, 11.63, 1.37], [-0.47, 2.35, 1.54], [-1.8, 4.59, 1.66], [-3.11, 6.84, 1.65], [-4.36, 9.4, 1.65], [3.65, 0.03, 1.66], [2.27, 2.32, 1.72], [0.87, 4.64, 1.72], [-0.51, 6.89, 1.37], [-1.77, 9.26, 1.48], [-0.43, 11.61, 1.4], [4.92, 2.31, 1.54], [3.58, 4.69, 1.72], [2.26, 6.99, 1.54], [0.9, 9.22, 1.62], [8.96, 0.0, 1.68], [7.53, 2.38, 1.62], [6.22, 4.76, 1.37], [4.87, 7.02, 1.66], [3.6, 9.34, 1.4], [11.73, 0.05, 1.62], [10.27, 2.33, 1.4], [8.9, 4.66, 1.48], [7.47, 7.04, 1.65], [6.3, 9.36, 1.48], [5.62, 6.3, 12.25], [5.24, 9.45, 12.32], [2.84, 7.45, 12.32], [4.61, 7.77, 12.32], [11.24, 1.19, 12.39], [6.77, 1.36, 12.41], [2.19, 9.04, 12.38], [-1.12, 10.1, 12.32], [5.09, 1.6, 12.37], [-4.01, 11.35, 12.33], [-2.23, 11.53, 12.37], [4.52, 4.96, 12.32], [0.15, 5.25, 12.27], [2.12, 1.36, 12.27], [-1.18, 2.56, 12.36], [-1.57, 5.54, 12.31], [9.31, 3.69, 12.32], [11.08, 3.93, 12.38], [-2.16, 8.72, 12.29], [6.96, 9.26, 12.27], [8.66, 5.28, 12.28], [7.89, 1.37, 13.68], [1.59, 9.99, 13.66], [10.71, 0.22, 13.67], [8.96, -0.02, 13.61], [2.27, 6.63, 13.74], [6.52, 6.34, 13.74], [4.73, 10.26, 13.74], [1.2, 5.25, 13.67], [1.58, 2.27, 13.68], [3.97, 4.08, 13.71], [2.25, 3.87, 13.6], [-4.48, 10.57, 13.78], [-0.16, 10.14, 13.75], [4.62, 2.46, 13.8], [7.94, 9.17, 13.7], [8.24, 6.16, 13.7], [-2.73, 7.92, 13.71], [-4.47, 7.76, 13.66], [8.88, 2.82, 13.75], [-0.16, 2.49, 13.76], [-2.03, 6.34, 13.78], [5.52, 6.34, 15.17], [5.2, 9.37, 15.17], [2.73, 7.56, 15.16], [4.48, 7.76, 15.14], [11.21, 1.03, 15.16], [6.94, 1.41, 15.18], [2.03, 9.16, 15.16], [-1.18, 10.19, 15.17], [5.2, 1.59, 15.2], [-3.97, 11.44, 15.2], [4.5, -0.02, 15.16], [4.5, 4.9, 15.16], [0.23, 5.3, 15.14], [2.02, 1.4, 15.15], [-1.19, 2.44, 15.18], [-1.52, 5.47, 15.19], [9.44, 3.68, 15.17], [11.2, 3.86, 15.15], [-2.22, 8.78, 15.16], [6.95, 9.18, 15.16], [8.73, 5.29, 15.15], [7.92, 1.41, 16.6], [1.54, 10.02, 16.59], [10.71, 0.18, 16.59], [8.96, -0.01, 16.59], [2.23, 6.72, 16.61], [6.5, 6.32, 16.62], [4.72, 10.22, 16.62], [1.2, 5.29, 16.59], [1.54, 2.26, 16.59], [4.0, 4.06, 16.6], [2.25, 3.87, 16.58], [-4.49, 10.6, 16.64], [-0.21, 10.19, 16.62], [4.72, 2.46, 16.63], [7.92, 9.17, 16.6], [8.25, 6.14, 16.6], [-2.73, 7.94, 16.6], [-4.47, 7.75, 16.6], [8.95, 2.84, 16.62], [-0.22, 2.44, 16.62], [-2.0, 6.33, 16.63], [5.53, 6.34, 18.08], [5.19, 9.36, 18.07], [2.74, 7.56, 18.05], [4.48, 7.75, 18.08], [11.22, 1.02, 18.04], [6.95, 1.43, 18.05], [2.0, 9.17, 18.04], [-1.2, 10.21, 18.07], [5.19, 1.6, 18.07], [-3.99, 11.44, 18.09], [4.48, -0.01, 18.09], [4.5, 4.9, 18.04], [0.22, 5.32, 18.04], [2.0, 1.4, 18.04], [-1.2, 2.46, 18.06], [-1.53, 5.49, 18.08], [9.45, 3.68, 18.07], [-2.24, 3.88, 18.08], [-2.22, 8.78, 18.05], [6.94, 9.19, 18.05], [8.72, 5.29, 18.05], [7.93, 1.42, 19.48], [1.52, 10.03, 19.48], [10.71, 0.18, 19.48], [8.96, -0.0, 19.51], [2.24, 6.73, 19.49], [6.51, 6.32, 19.53], [4.7, 10.21, 19.52], [1.2, 5.3, 19.48], [1.52, 2.27, 19.48], [3.99, 4.07, 19.48], [2.24, 3.88, 19.49], [-4.5, 10.6, 19.53], [-0.22, 10.22, 19.52], [4.71, 2.46, 19.5], [7.91, 9.17, 19.49], [8.26, 6.14, 19.49], [-2.73, 7.96, 19.49], [-4.48, 7.76, 19.51], [8.96, 2.84, 19.52], [-0.22, 2.45, 19.49], [-2.0, 6.36, 19.53], [-4.47, 10.88, 3.79], [0.88, 1.54, 3.77], [-0.48, 3.84, 3.82], [-1.79, 6.19, 3.79], [-3.11, 8.51, 3.74], [-1.78, 10.87, 3.81], [3.63, 1.56, 3.83], [2.25, 3.88, 3.89], [0.87, 6.23, 3.75], [-0.46, 8.52, 3.8], [0.88, 10.86, 3.8], [6.28, 1.54, 3.71], [4.95, 3.89, 3.77], [3.54, 6.25, 3.81], [2.24, 8.56, 3.69], [3.59, 10.86, 3.8], [8.95, 1.57, 3.8], [7.59, 3.88, 3.84], [6.26, 6.2, 3.79], [4.91, 8.55, 3.79], [6.28, 10.87, 3.81], [11.62, 1.55, 3.69], [10.29, 3.86, 3.81], [8.92, 6.18, 3.75], [7.61, 8.57, 3.75], [-3.14, 10.08, 5.96], [2.23, 0.8, 5.95], [0.88, 3.11, 6.03], [-0.44, 5.43, 5.94], [-1.8, 7.74, 5.96], [-0.47, 10.08, 5.98], [4.94, 0.78, 6.01], [3.6, 3.14, 6.09], [2.24, 5.45, 6.01], [0.89, 7.76, 5.97], [2.21, 10.1, 5.95], [7.6, 0.82, 5.96], [6.25, 3.18, 6.1], [4.9, 5.49, 5.9], [3.53, 7.79, 5.96], [4.92, 10.08, 5.99], [10.3, 0.77, 5.95], [8.94, 3.12, 6.02], [7.6, 5.44, 6.0], [6.29, 7.78, 5.95], [-5.82, 10.1, 5.97], [12.97, 0.78, 5.98], [11.64, 3.08, 5.99], [10.28, 5.43, 5.97], [-4.49, 7.76, 5.89], [-1.83, 9.31, 8.17], [3.53, -0.01, 8.12], [2.25, 2.33, 8.18], [0.92, 4.66, 8.15], [-0.44, 6.98, 8.12], [0.84, 9.28, 8.18], [6.31, -0.02, 8.14], [4.93, 2.16, 8.33], [2.22, 6.95, 8.22], [3.52, 9.31, 8.15], [8.96, -0.0, 8.13], [7.64, 2.4, 8.22], [4.92, 4.56, 8.21], [4.9, 7.03, 8.04], [6.28, 9.29, 8.18], [4.94, 11.58, 8.2], [10.34, 2.3, 8.16], [8.98, 4.66, 8.19], [7.64, 6.99, 8.13], [-4.49, 9.25, 8.14], [0.86, -0.0, 8.14], [-0.44, 2.31, 8.28], [-1.75, 4.66, 8.1], [-3.18, 6.99, 8.13], [-0.51, 8.54, 10.45], [-1.84, 11.0, 10.3], [2.29, 3.85, 10.2], [0.84, 6.18, 10.49], [2.12, 8.56, 10.36], [0.88, 10.84, 10.32], [6.45, 1.55, 10.38], [4.94, 3.73, 10.74], [3.51, 6.03, 10.34], [4.82, 8.37, 10.26], [3.58, 10.77, 10.34], [9.02, 1.52, 10.33], [7.7, 3.85, 10.47], [6.27, 6.0, 10.06], [7.57, 8.43, 10.45], [6.28, 10.73, 10.49], [11.63, 1.37, 10.36], [10.49, 3.81, 10.3], [8.96, 6.17, 10.42], [-3.16, 8.53, 10.48], [-4.52, 10.79, 10.2], [0.9, 1.46, 10.53], [-0.27, 3.81, 10.52], [-1.82, 6.25, 10.18], [3.42, 1.59, 10.37]]}, "notes_on_the_results": {"doubts": ["For Os in place of Rh, with one Rh vacancy, in the perfect crystal: the final single point at its highest point in any direction is magnetic, which lowers it by 0.06 eV in r²SCAN, and it wasn't relaxed in that state."]}, "run_times": ["search for forms and paths on the learned potential PET-MAD, 26 runs (107 to 294 atoms): 2 to 5,017 s each on 8 vCPUs (AMD EPYC, AMD EPYC 9755, Intel Xeon).", "search for forms and paths on the learned potential PET-MAD, 3 runs (292 to 294 atoms): 138 to 32,072 s each on 16 vCPUs (AMD EPYC, AMD EPYC 9755).", "force constants on the learned potential PET-MAD, from which DFT's optimiser starts, 23 runs (292 to 294 atoms): 140 to 765 s each on 8 vCPUs (AMD EPYC, AMD EPYC 9755, Intel Xeon).", "r²SCAN relaxations of forms, paths and saddles in the DFT code, 31 runs (292 to 294 atoms): 13 to 273 s each on one H100.", "r²SCAN single point, with a search for lower electronic states, in the DFT code, 25 runs (107 to 294 atoms): 42 to 166 s each on one H100.", "PBEsol stresses of the perfect crystal, for its lattice, in the DFT code (1 atoms): 6 s on 16 vCPUs (AMD EPYC).", "PBEsol single point, with a search for lower electronic states, in the DFT code, 13 runs (107 to 294 atoms): 22 to 56 s each on one H100.", "RPBE stresses of the perfect crystal, for its lattice, in the DFT code (1 atoms): 5 s on 16 vCPUs (AMD EPYC).", "RPBE single point, with a search for lower electronic states, in the DFT code, 13 runs (107 to 294 atoms): 23 to 63 s each on one H100.", "r²SCAN single point, with a search for lower electronic states, in the DFT code (293 atoms): 2,410 s on 32 vCPUs (AMD EPYC).", "PBEsol single point, with a search for lower electronic states, in the DFT code, 2 runs (108 to 293 atoms): 21 to 47 s each on one H200.", "RPBE single point, with a search for lower electronic states, in the DFT code, 2 runs (108 to 293 atoms): 22 to 56 s each on one H200.", "r²SCAN relaxations of forms, paths and saddles in the DFT code, 7 runs (107 to 108 atoms): 322 to 1,110 s each on 8 vCPUs (AMD EPYC 9755).", "r²SCAN single point, with a search for lower electronic states, in the DFT code (108 atoms): 37 s on one H200."]}